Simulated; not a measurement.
{"formula": "BaFeRhAs2", "space_group": "I-4m2", "property": "relaxed structure and formation energy", "method": {"name": "r²SCAN", "program": "dft", "known_error": "On magnetic metals in our tests, it missed measured formation enthalpies by 0.08 eV per atom and volumes by 2% on average. Its competing phases and elements may have used any of our builds. Put on one zero, their energies agreed within 0.13 meV per atom in nine of ten, but about one magnetic run in fifty ended in another state."}, "notes": ["A learned potential took the relaxation's first steps, and DFT finished it. No distortion of lower symmetry was looked for, except any that an order of spins or orbitals brings, so the crystal may be unstable against one.", "The hull is built from a list of measured and predicted phases of these elements, in the same method. Most of those were relaxed by a learned potential and then loosely by DFT, which in a few left the potential's cell as it was.", "In our tests the cohesive energies of 22 transition metals missed by 0.4 eV per atom on average, and a compound carries its elements' errors in proportion.", "The states at the Fermi level are averaged over about 0.1 eV.", "Our list of phases has no other structure of this formula, so none was compared.", "r²SCAN puts the magnetic metals Cr, Fe and Co too low in energy beside many of their compounds, so one that has been made can seem unstable, most of all where that element is among its competing phases. In our tests, the formation energies of CoSb, Co₂P, Zr₂Co, HfCo₂, FeGe, FeSi and Cr₃Si lay about 0.1 to 0.2 eV per atom above measured ones, but those of Pt's alloys with Cr or Fe (CrPt₃, FePt, FePt₃ and Fe₃Pt) lay about as far below.", "r²SCAN can give a metal moments that are too large, or that the real one lacks, and can choose the wrong order."], "caution": "Some of these results are doubtful; see the notes after them.", "values": {"formation_energy_eV_per_atom": -0.772, "energy_above_hull_meV_per_atom": 39, "cohesive_energy_eV_per_atom": 4.35, "band_gap_eV": 0.0, "states_at_fermi_level_per_eV_per_atom": 0.72, "unenhanced_sommerfeld_coefficient_mJ_per_K2_per_mol_of_atoms": 1.7, "density_g_per_cm3": 6.91, "volume_Å3_per_atom": 21.44, "magnetic_order": "antiferromagnetic", "kind_of_order_is_decided_in_this_method": true, "net_moment_μB_per_formula_unit": 0.0, "dimensions_of_bonding": 3, "is_polar": false, "nearest_neighbours_Å": {"Fe–As": 2.43, "Rh–As": 2.43, "Ba–As": 3.46}, "neighbours": {"Ba": "8 As at 3.46 Å [BaAs₈ cube]", "Fe": "4 As at 2.43 Å and 4 Rh at 2.91 Å [FeAs₄ tetrahedron, angles 107 to 115°]", "Rh": "4 As at 2.43 Å and 4 Fe at 2.91 Å [RhAs₄ tetrahedron, angles 107 to 115°]", "As": "2 Fe at 2.43 Å, 2 Rh at 2.43 Å and 4 Ba at 3.46 Å"}, "shortest_distances_of_other_pairs_Å": {"Ba–Fe": 3.78, "Ba–Rh": 3.78}, "lowest_mixture_of_other_formulas": [{"formula": "BaFe2As2", "space_group": "I4/mmm", "share_of_atoms": 0.5, "formation_energy_eV_per_atom": -0.684, "structure_is_from": "the Materials Project"}, {"formula": "BaRh2As2", "space_group": "I4/mmm", "share_of_atoms": 0.5, "formation_energy_eV_per_atom": -0.937, "structure_is_from": "the Materials Project"}], "energy_above_that_mixture_meV_per_atom": 39}, "structure": {"cell": {"a": 4.113, "c": 12.673}, "sites": [["Ba", "2a", 0, 0, 0], ["Fe", "2c", 0, 0.5, 0.25], ["Rh", "2d", 0, 0.5, 0.75], ["As", "4e", 0, 0, 0.3526]], "relaxed_in": "r²SCAN", "before_relaxation": {"source": "a calculated one, made by putting other elements into a structure from the Materials Project or the Crystallography Open Database and relaxing it with the learned potential PET-OMat", "space_group": "I-4m2", "cell": {"a": 4.058, "c": 12.804}, "sites": [["Ba", "2a", 0, 0, 0], ["Fe", "2c", 0, 0.5, 0.25], ["Rh", "2d", 0, 0.5, 0.75], ["As", "4e", 0, 0, 0.3507]]}}, "notes_on_the_results": {"notes": ["Through its 8 As, Ba shares faces with 4 Ba, edges with 4 Ba, 4 Fe and 4 Rh, and corners with 8 Fe and 8 Rh. Through its 4 As, Fe shares edges with 4 Ba and 4 Rh, and corners with 8 Ba and 4 Fe (Fe–As–Fe 115°). Through its 4 As, Rh shares edges with 4 Ba and 4 Fe, and corners with 8 Ba and 4 Rh (Rh–As–Rh 115°).", "The formation energy is relative to bcc Ba, ferromagnetic bcc Fe, fcc Rh and black As (not its usual form).", "In its magnetic order, a distortion strains the crystal by up to 0.7%, which is averaged out in the structure that is given."]}, "run_times": {"relaxation_and_ground_state": ["r²SCAN single point, 9 runs: from 8 s (5 atoms, 400 k-points, light settings) to 31 s (10 atoms, 200 k-points, spin-polarised, light settings) on 4 vCPUs (AMD EPYC), summing to 2.9 min.", "r²SCAN single point, 2 runs (10 atoms, spin-polarised): 17 s (400 k-points) and 22 s (288 k-points, light settings) on 16 vCPUs (AMD EPYC).", "r²SCAN relaxation (5 atoms, 400 k-points, spin-polarised, 5 steps): 30 s on 4 vCPUs (AMD EPYC).", "r²SCAN relaxation, 2 runs (10 atoms, 200 k-points, spin-polarised): 32 s (6 steps) and 49 s (9 steps) on 16 vCPUs (AMD EPYC).", "r²SCAN single point with band energies (10 atoms, 400 k-points, bands at 186 k-points, spin-polarised): 63 s on 16 vCPUs (AMD EPYC).", "Together these used 62 vCPU-minutes."]}}